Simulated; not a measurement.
{"formula": "LiBeN", "space_group": "P2_1/c", "property": "point defect", "of": {"defect": "Li vacancy"}, "method": {"name": "HSE06 supercell at one k-point, with the atoms held where r²SCAN left them after a search in PBEsol, and corrected for its size", "program": "VASP 6.6.1, with our DFT code for the band gap and the permittivities, and pydefect 0.10.1 for the correction", "known_error": "This sort of defect wasn't checked systematically, but donors' levels deeper than 0.1 eV were 0.3 eV from measured ones on average, and anion vacancies' 0.5 eV; it binds localised holes less deeply than our study in r²SCAN, by up to 2 eV in the widest gaps."}, "notes": ["Charges from +1 to −1 were calculated, in a supercell of 96 atoms whose images lie 9.8 Å apart. There, at one mean-value k-point, away from Γ, VASP relaxed seven defect structures with PBEsol, and then, with r²SCAN, the best at each charge that the defect held. A relaxation stops, often at its first step in the second functional, once it is predicted to gain under 4 meV more in the first or 8 meV in the second, and that gain is counted. One that runs out of steps may have up to 50 meV left. The size correction (after Kumagai and Oba) uses a static permittivity of 7.2 to 10.4 by axis.", "The remaining notes are on the crystal's structure and ground state.", "The gap in r²SCAN is typically 20 to 30% too narrow, by our tests."], "caution": "Some of these results are doubtful; see the notes after them.", "structure": {"cell": {"a": 4.518, "b": 4.722, "c": 5.777, "beta": 125.09}, "sites": [["Li", "4e", 0.1763, 0.042, 0.4119], ["Be", "4e", 0.4189, 0.6073, 0.6071], ["N", "4e", 0.3482, 0.6958, 0.3001]], "relaxed_in": "r²SCAN", "starting_structure": "a measured one from the Crystallography Open Database"}, "values": {"host_band_gap_eV": 3.9, "stable_charges": [0, -1], "further_charges_may_be_stable": true, "transition_levels": [{"charges": "0/-1", "above_valence_band_eV": null, "below_conduction_band_eV": null}]}, "ground_state": {"method": "r²SCAN", "program": "our DFT code", "energy_above_hull_meV_per_atom": 0, "magnetic_order": "none"}, "notes_on_the_results": {"notes": ["VASP then ran HSE06 on two of the defect's structures and on the perfect cell, with the atoms held. Those are the states that were stable in r²SCAN or might become so, and the hybrid hasn't tested any other charge. The valence-band top is the perfect cell's highest level, moved by r²SCAN's step from its k-point to the true top, and the gap of 3.9 eV is HSE06's by our DFT code.", "As the Fermi level rises through the gap, the defect's charge goes from 0 to −1. (0/−1) isn't settled: at a charge of 0, the study in r²SCAN, with self-interaction taken out, traps its hole, and the hybrid binds it less than that study does, and by under 0.6 eV if at all, on a structure from that study. It isn't known whether the defect can turn positive.", "Counting from the valence-band top, the study from r²SCAN's energies, in the same gap, has (0/−1) at 0.80 eV. That study's energy at a charge of 0 isn't plain r²SCAN's, whose self-interaction tends to spread a carrier. The trapped hole's energy is taken from its orbital, as calculated in the same structure without that carrier.", "At a charge of −1, its 4 nearest N (at first 2.07 to 2.21 Å away) move about 0.1 Å outwards, its 3 nearest Be (at first 2.29 to 2.52 Å away) move about 0.05 Å inwards, and its 2 nearest Li (at first 2.37 to 2.52 Å away) move by 0.1 to 0.4 Å inwards.", "With self-interaction taken out, the study in r²SCAN traps a hole 0.80 eV from the valence-band top, at a charge of 0. Methods can differ by half an eV or more on such a carrier, even on one structure.", "These further numbers aren't settled. A state at a charge of 0 isn't counted, since a carrier is bound less than in r²SCAN with its self-interaction taken out. If it is counted, then by HSE06's own states, at 0 and −1, (0/−1) lies 0.48 eV above the valence-band top. The energy of so spread a hole depends on the cell. At its one k-point, the perfect crystal's highest filled level lies 0.10 eV below the valence-band top, and the hole gains up to 0.16 eV by exchange with itself.", "No starting structure put a second hole into the first one's distortion, so a state with two may lie lower than any here, which would deepen its level or add one.", "The study in r²SCAN has these doubts, which the hybrid hasn't tested. With the Fermi level at the valence-band top, Be on Li's site and a distant vacancy of Be together cost 1.6 eV less, so there this vacancy may turn into such a pair.", "HSE06 often makes so wide a gap too narrow, by a few tenths of an eV or, in the widest, by over 2 eV, so levels may lie further from one edge or both than is given, and one just inside the true gap may be missed.", "The remaining notes are on the crystal's structure and ground state.", "Only estimates put some other structures of this formula higher, so one may still be lower. They rest partly on a stored DFT result in our DFT code's r²SCAN+rVV10, shifted by a fit to the scale of our DFT code's r²SCAN, and partly on structures that a learned potential relaxed, and DFT didn't."]}, "run_times": {"this_property": ["Our DFT code, r²SCAN single point (12 atoms, 90 k-points): 7 s on 4 vCPUs (AMD EPYC).", "Our DFT code, HSE06 single point with band energies (12 atoms, 48 k-points, bands at 1 k-point): 16 s on 16 vCPUs (AMD EPYC).", "Our DFT code, r²SCAN single point with band energies (12 atoms, 180 k-points, bands at 4 k-points): 7 s on 4 vCPUs (AMD EPYC).", "Our DFT code, r²SCAN DFPT Γ-point phonons, permittivity and Born charges with their ground state (12 atoms, 90 k-points, further k-points of its own for the field's response): 19 s on 16 vCPUs (AMD EPYC).", "pydefect, finite-size charge corrections, 11 runs: 2 to 3 s each on 4 vCPUs (AMD EPYC), summing to 29 s.", "Its runs, timed or not, include those on the perfect crystal, and the semilocal search for the defect's structures."]}}